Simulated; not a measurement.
{"formula": "CaNb2O6", "space_group": "Pbcn", "property": "electronic permittivity and Born charges", "method": {"name": "HSE06 perturbation theory, with the ions held, on the structure from r²SCAN", "program": "dft", "known_error": "In our tests of HSE06 on 19 crystals without moments, the electronic permittivity was typically 2% from the measured one, and at worst 35% too low."}, "notes": ["The indices and the reflectance, at normal incidence, hold well below the gap and above the vibrations, and the polarisability is by Clausius and Mossotti's relation. A single permittivity is a mean over directions, and the single index and the reflectance follow from the mean electronic permittivity. The principal indices are listed lowest first, and the birefringence is their spread.", "Tensors have x along a and y in the plane of a and b, and a Born tensor is that of the atom at its site's listed position, with a row for each direction of the field. An element's sites are numbered in the structure's order.", "The structure's stability wasn't tested in HSE06.", "The remaining notes are on the crystal's structure and ground state.", "In a wide-gap oxide of Ti, V, Nb, Ta, Mo or W, the gap in r²SCAN is typically 0 to 15% below the measured edge of absorption, by our tests."], "values": {"electronic_permittivity": 4.12, "refractive_index": 2.03, "principal_refractive_indices": [1.993, 2.0, 2.095], "birefringence": 0.102, "reflectance_below_the_gap": 0.116, "electronic_polarisability_Å3_per_formula_unit": 13.8, "electronic_permittivity_tensor": [[3.97, 0, 0], [0, 4.0, 0], [0, 0, 4.39]], "born_charges_e": [{"site": "Ca", "mean": 2.88, "tensor": [[3.67, 0, 0.08], [0, 2.5, 0], [-0.05, 0, 2.47]]}, {"site": "Nb", "mean": 5.68, "tensor": [[4.93, 0.03, 0.17], [-0.97, 5.53, 0.53], [0.29, -0.54, 6.57]]}, {"site": "O1", "mean": -2.1, "tensor": [[-2.4, -1.14, -0.63], [-1.14, -2.36, -0.43], [-0.63, -0.29, -1.54]]}, {"site": "O2", "mean": -2.51, "tensor": [[-1.93, -0.12, 0.49], [-0.07, -2.32, -1.06], [0.62, -1.21, -3.29]]}, {"site": "O3", "mean": -2.5, "tensor": [[-2.43, 0.95, 1.17], [1.28, -2.1, -0.33], [1.51, -0.25, -2.98]]}]}, "measured": ["The measured refractive index is 2.07, for visible light polarised along a, from the other indices and optic angle, on a single crystal (Rowland et al., Mines Branch Research Report R 48, 1959). In this crystal's measurements the axes have been renamed where needed, so that a, b and c should be those of about 14.93, 5.75 and 5.20 Å. The papers and the calculated cell may name them otherwise.", "The measured refractive index is 2.1, for visible light polarised along b, by the immersion method, on a single crystal (Rowland et al., Mines Branch Research Report R 48, 1959). In this crystal's measurements the axes have been renamed where needed, so that a, b and c should be those of about 14.93, 5.75 and 5.20 Å. The papers and the calculated cell may name them otherwise.", "The measured refractive index is 2.19, for visible light polarised along c, by the immersion method, on a single crystal (Rowland et al., Mines Branch Research Report R 48, 1959). In this crystal's measurements the axes have been renamed where needed, so that a, b and c should be those of about 14.93, 5.75 and 5.20 Å. The papers and the calculated cell may name them otherwise.", "An index that is measured with visible or near-infrared light lies above its long-wavelength limit, and the more so the nearer the light is to the gap.", "Measured: refractive index 2.18 (fersmite, single crystal, greatest principal value).", "Measured: refractive index 2.08 (fersmite, at 589 nm, middle principal value, natural mineral, about 6 wt% rare-earth oxides and 2 wt% TiO2).", "Measured: refractive index 2.07 (fersmite, at 589 nm, least principal value, natural mineral, about 6 wt% rare-earth oxides and 2 wt% TiO2)."], "structure": {"cell": {"a": 15.001, "b": 5.784, "c": 5.218}, "sites": [["Ca", "4c", 0, 0.2221, 0.25], ["Nb", "8d", 0.1651, 0.3138, 0.7009], ["O", "8d", 0.0884, 0.0986, 0.5954], ["O", "8d", 0.0997, 0.4304, 0.9916], ["O", "8d", 0.243, 0.3599, 0.3766]], "relaxed_in": "r²SCAN", "starting_structure": "a measured one from the Crystallography Open Database"}, "ground_state": {"method": "r²SCAN", "program": "dft", "energy_above_hull_meV_per_atom": 0, "magnetic_order": "none"}, "notes_on_the_results": {"notes": ["The field's k-mesh was a little too coarse. So the response is corrected by two thirds of the change that r²SCAN shows from that mesh to a converged one, since HSE06's electronic permittivity changed by about that share in our tests. Uncorrected, its mean is 4.11."]}, "run_times": {"this_property": ["HSE06 single point (36 atoms, 9 k-points): 1.7 min on 16 vCPUs (AMD EPYC).", "HSE06 DFPT permittivity and Born charges with their ground state (36 atoms, 9 k-points): 19 min on 16 vCPUs (AMD EPYC).", "r²SCAN DFPT permittivity and Born charges with their ground state, 2 runs (36 atoms): 58 s (9 k-points) and 5.3 min (24 k-points, 96-point k-mesh for the field's response in a reduced basis) on 16 vCPUs (AMD EPYC).", "Together these used 7.2 vCPU-hours."]}}